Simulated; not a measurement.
{"formula": "CsYCoS3", "space_group": "Cmcm", "property": "magnetic ground state among collinear orders", "method": {"name": "r²SCAN+rVV10", "program": "dft", "known_error": "On insulators without a U in our tests, it told rightly whether a magnet has a net moment or is an antiferromagnet in 124 of 135, missed measured ordered moments by 0.4 μB on average, and gave an order to 9 of 22 that really have none. Its competing phases and elements may have used any of our builds. Put on one zero, their energies agreed within 0.13 meV per atom in nine of ten, but about one magnetic run in fifty ended in another state."}, "notes": ["The moments are spins alone, and a site's is that within a sphere whose radius is about 0.4 of its atom's shortest bond.", "A label such as S2 counts that element's sites, in the structure's order.", "Without a U, the gap in r²SCAN+rVV10 of a compound with moments on an open d shell can be several times too narrow."], "caution": "Some of these results are doubtful; see the notes after them.", "structure": {"cell": {"a": 3.955, "b": 15.238, "c": 10.478}, "sites": [["Cs", "4c", 0, 0.2617, 0.25], ["Y", "4a", 0, 0, 0], ["Co", "4c", 0, 0.5358, 0.25], ["S", "4c", 0, 0.951, 0.25], ["S", "8f", 0, 0.385, 0.5655]], "relaxed_in": "r²SCAN+rVV10", "starting_structure": "a calculated one from the Alexandria database"}, "values": {"magnetic_order": "antiferromagnetic", "kind_of_order_is_decided_in_this_method": true, "net_moment_μB_per_formula_unit": 0.0, "site_moments_μB": {"Co": [2.26, -2.26], "S2": [0.06, -0.06]}, "list_of_orders": [{"order": "the ground state's order (spins opposed in all of the Co–Co pairs at 3.97 Å, none at 5.37 Å and half at 7.87 Å)", "energy_meV_per_magnetic_atom": -44}, {"order": "spins opposed in all of the Co–Co pairs at 3.97 Å, half at 5.37 Å and half at 7.87 Å", "energy_meV_per_magnetic_atom": -38}, {"order": "spins opposed in all of the Co–Co pairs at 3.97 Å, all at 5.37 Å and half at 7.87 Å", "energy_meV_per_magnetic_atom": -32}, {"order": "spins opposed in none of the Co–Co pairs at 3.97 Å, all at 5.37 Å and none at 7.87 Å", "energy_meV_per_magnetic_atom": -18.0}, {"order": "parallel spins", "energy_meV_per_magnetic_atom": 0}]}, "ground_state": {"method": "r²SCAN+rVV10", "program": "dft", "energy_above_hull_meV_per_atom": 0}, "notes_on_the_results": {"notes": ["By their coarse meshes of k-points, the list's energies can be several meV off.", "Spins are opposed in all of the Co–Co pairs at 3.96 Å and in none at 5.35 Å. The spins form alternating (110) layers, 3.8 Å apart.", "This is the lowest state found from ten collinear starts. The list's distances and energies, per Co, are from rougher runs with fewer k-points, on the structure relaxed from parallel spins. With the two compared states relaxed and with the full k-points, this state lies 46 meV per Co below parallel spins. The list leaves out further states, from −17.2 up."]}}